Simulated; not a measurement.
{"formula": "MnPt12Sb3", "space_group": "P4/mmm", "property": "altermagnetism and spin splitting", "method": {"name": "r²SCAN", "program": "dft", "known_error": "Its classing of a given order agreed with a second analysis for all 137 antiferromagnets in our tests, so it is as sure as the calculated order and structure."}, "notes": ["These values belong to the calculated collinear order, which may well not be the real one, and another order would have others.", "In the calculated order, spins are opposed in half of the Mn–Mn pairs at 4.02 Å and in all at 5.68 Å. The real crystal's pattern can be another.", "The values leave out spin–orbit coupling.", "The remaining notes are on the crystal's structure and ground state.", "r²SCAN can give a metal moments that are too large, or that the real one lacks, and can choose the wrong order."], "caution": "The crystal's structure or ground state is in some doubt; see the notes after the results.", "structure": {"cell": {"a": 4.018, "c": 16.122}, "sites": [["Mn", "1a", 0, 0, 0], ["Pt", "1c", 0.5, 0.5, 0], ["Pt", "1d", 0.5, 0.5, 0.5], ["Pt", "2h", 0.5, 0.5, 0.2523], ["Pt", "4i", 0, 0.5, 0.1195], ["Pt", "4i", 0, 0.5, 0.3751], ["Sb", "1b", 0, 0, 0.5], ["Sb", "2g", 0, 0, 0.2367]], "relaxed_in": "r²SCAN", "starting_structure": "a calculated one from the Alexandria database"}, "values": {"is_altermagnet": false, "largest_spin_moment_within_a_sphere_μB": 4.23}, "ground_state": {"method": "r²SCAN", "program": "dft", "energy_above_hull_meV_per_atom": 88, "magnetic_order": "antiferromagnetic", "kind_of_order_is_decided_in_this_method": false}, "notes_on_the_results": {"notes": ["It isn't an altermagnet, since a translation takes one spin's atoms to the other's, which makes the two spins' bands the same at every k-point. None of the orders that were searched is one.", "The remaining notes are on the crystal's structure and ground state.", "The magnetic order is undecided, since the lowest states are too close to rank with confidence.", "Spin–orbit coupling takes the ground state's density of states at the Fermi level from 0.41 to 0.31 per eV per atom."]}}